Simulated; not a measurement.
{"formula": "KH3Se2O6", "space_group": "Pbcn", "property": "spin–orbit splittings at the band edges", "method": {"name": "r²SCAN with spin–orbit coupling", "program": "dft", "known_error": "In our tests on 11 semiconductors with no atom heavier than tellurium, r²SCAN's split-off energies were typically 5% under the measured ones (in Carrier and Wei, arXiv:cond-mat/0403409), while its gaps are usually too narrow, and its spin splittings have had only one test against measurement (Sakano et al., arXiv:1205.3005)."}, "notes": ["The bands, and so the gap, were made self-consistent with spin–orbit coupling, with no atom moved.", "The crystal has an inversion, which with time reversal keeps every level twofold, so no band's spins are split.", "The remaining notes are on the crystal's structure and ground state.", "The gap in r²SCAN+rVV10 is typically 20 to 30% too narrow, by our tests."], "structure": {"cell": {"a": 15.927, "b": 6.075, "c": 6.246}, "sites": [["K", "4c", 0, 0.1815, 0.25], ["H", "4c", 0, 0.62, 0.25], ["H", "8d", 0.1751, 0.0649, 0.5356], ["Se", "8d", 0.1505, 0.3208, 0.7971], ["O", "8d", 0.0638, 0.3894, 0.6443], ["O", "8d", 0.1124, 0.1091, 0.9359], ["O", "8d", 0.2103, 0.1889, 0.5973]], "relaxed_in": "r²SCAN+rVV10", "starting_structure": "a calculated one from the Materials Project"}, "values": {"r²SCAN_gap_without_the_coupling_eV": 5.04, "r²SCAN_gap_with_the_coupling_eV": 5.04, "valence_top_at": "Γ", "conduction_bottom_at": "Γ", "valence_spin_splitting_meV": 0, "valence_spin_splitting_coefficient_α_eV_Å": 0, "conduction_spin_splitting_meV": 0, "conduction_spin_splitting_coefficient_α_eV_Å": 0}, "measured": ["Measured: optical gap 4.88 eV (single crystal, 293 K, optical absorption edge).", "Measured: optical gap 4.9 eV (single crystal, 298 K, approximate value, optical absorption edge)."], "ground_state": {"method": "r²SCAN+rVV10", "program": "dft", "energy_above_hull_meV_per_atom": 0, "magnetic_order": "none"}, "notes_on_the_results": {"notes": ["Without the coupling, neither edge is a threefold level that lies clear of the other bands, so no split-off energy is given."]}, "run_times": {"this_property": ["r²SCAN single point (48 atoms, 18 k-points): 41 s on 4 vCPUs (Intel Xeon).", "r²SCAN single point (48 atoms, 60 k-points): 14 s on 16 vCPUs (AMD EPYC).", "r²SCAN single point with band energies, 2 runs (48 atoms, 18 k-points): 10 s (bands at 4 k-points) and 29 s (bands at 48 k-points) on 16 vCPUs (AMD EPYC).", "r²SCAN+SOC single point with band energies (48 atoms, 18 k-points, with a search for the band edges over many further k-points): 35 s on 16 vCPUs (Intel Xeon).", "Together these used 26 vCPU-minutes."]}}